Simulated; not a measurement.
{"property": "adsorption energy beyond DFT", "adsorbate": "NH3", "adsorbate_name": "ammonia", "adsorbate_formula": "H3N", "surface": "bare hexagonal La₂O₃(0001)", "series": ["Adsorption of the hydrides of C, N, O and F on bare hexagonal La₂O₃(0001), changing the element", "Adsorption of the hydrides of group 15 on bare hexagonal La₂O₃(0001), changing the element", "Adsorption of NHx on bare hexagonal La₂O₃(0001), changing the number of H", "Adsorption of NH3 on bare oxides, changing the oxide", "Adsorption of NH3 on hexagonal La₂O₃(0001), changing how the surface is ended"], "definition": "The energy of the slab with one adsorbate, less those of the relaxed clean slab and the free adsorbate, so that a negative one means binding. It has no zero-point, thermal or spin–orbit term.", "slab": "The slab was cut from the bulk crystal, with 2 layers of five planes, of which the lowest is held. Its back is bare and relaxed. Its cell has 54 O and 36 La, and one adsorbate on one side, which is 0.83 per nm².", "structures": "A value beyond DFT is from single points on r²SCAN+rVV10's lattice and structures, and not at its own minimum. The structure with the adsorbate is the lowest found in which it stays whole, from poses that learned potentials proposed. Its N is bonded to 1 La of the surface.", "methods": {"RPA": "Exact exchange and the RPA's correlation on PBEsol's orbitals, with PAW, cutoffs of 570 eV for the orbitals and 200 eV for the response, and the DFT code's own corrections for that cutoff and for the mesh. It takes the whole slab, without spin, in a cell 24 Å high, with the Γ point, and the free adsorbate in a box. rSE adds renormalised single excitations.", "the functionals": "Plane-wave PAW DFT, with a dipole correction and Gaussian smearing of 0.01 eV, extrapolated to none. r²SCAN+rVV10 relaxed the slabs at a cutoff of 570 eV with the Γ point. rev-vdW-DF2, RPBE-D3, HSE06-D3 and ωB97M-V are self-consistent single points on those structures, at 510 eV (570 for ωB97M-V). D3 is the dftd3 library's, with zero damping for RPBE and Becke–Johnson damping for HSE06. The free adsorbate is in a box, at Γ. The DFT code's cutoffs are the middle of a smooth edge, and its single points have its search for lower electronic states. The slab's runs have no spin, and that with the adsorbate was tested for a magnetic state."}, "known_errors": {"beyond DFT": "This sort of face and adsorbate is unchecked against measurements. Against 13 measured energies of small molecules on bare TiO₂, RPA+rSE erred by 0.23 eV (29%) on average, nearly all by binding too strongly, which missed our marks; RPA erred by 0.06 eV (8%) on average, which met our marks; r²SCAN+rVV10 erred by 0.14 eV (18%) in the same cases. rSE can overshoot in bonds to a metal with an empty d shell. In 76 adsorptions on covalent faces, mostly weak ones (with a median of 0.4 eV), correcting a cluster to CCSD(T) moved RPA+rSE by 0.03 eV (6%) on average, and the RPA alone lay 0.09 eV (17%) from the result. In tests of convergence alone, a finer mesh or a higher response cutoff moved the RPA by 0.01 eV (1%) on average.", "the functionals": "Against 25 measured energies of small molecules on bare MgO, TiO₂ and ZnO, r²SCAN+rVV10 passed our check. It missed them by 0.12 eV on average (20% of their mean), always binding too strongly, and changes between like cases by 0.08 eV (23%). The other methods' errors in the energies were 9% in rev-vdW-DF2, 17% in RPBE-D3, 24% in HSE06-D3 and 19% in ωB97M-V. In 76 adsorptions of molecules on silicon and, less often, its oxide and nitride, mostly weak ones, the mean differences from our values corrected to CCSD(T) were 8% (0.05 eV) for r²SCAN+rVV10, 10% for rev-vdW-DF2, 12% for ωB97M-V, 15% for RPBE-D3 and 17% for HSE06-D3. In 70 random cases, two searches that were at least as thorough as this one differed by over 0.05 eV in five (by up to 1.2 eV, or about 50%), and in a sixth only one of them found a minimum with the molecule whole. So a lower structure is missed in a few per cent or more. In 25 cases, 1.3 to 2 times the area moved the energy by 0.02 eV on average (1%), and 0.19 at most. In 27 cases on nine crystalline faces, a slab half as thick again moved it by 0.01 eV on average (1%) and 0.08 at most, but on rutile TiO₂(110) the thickness moved it by up to 0.3 eV (12%)."}, "adsorption_energy_eV": {"RPA+rSE": -0.66, "RPA": -0.63, "r²SCAN+rVV10": -0.68, "rev-vdW-DF2": -0.62, "RPBE-D3": -0.56, "HSE06-D3": -0.7, "ωB97M-V": -0.69}, "agreement": "All the methods agree on the sign.", "parts_of_RPA+rSE_eV": {"without_correlation": -0.32, "RPA_correlation": -0.31, "single_excitations": -0.03}, "structure": {"about": "In Å, from the slab's nearest atom, with z along the outward normal.", "cell_ang": [[11.786, 0.0, 0.0], [-5.893, 10.207, 0.0], [0.0, 0.0, 27.0]], "adsorbate": ["N 0.01 -0.01 2.71", "H 0.84 0.46 3.06", "H -0.80 0.46 3.09", "H 0.02 -0.97 3.05"], "nearest_atoms_of_the_slab": ["La 0.00 0.00 0.00", "O 0.00 -2.31 0.53", "O 2.00 1.15 0.53", "O -2.00 1.15 0.53", "La 1.97 -3.41 -0.08", "La 3.94 -0.01 -0.08", "La -1.97 -3.41 -0.08", "La 1.96 3.41 -0.08", "La -3.94 -0.01 -0.08", "La -1.96 3.41 -0.08"]}, "run_times": ["the RPA on PBEsol's orbitals, in the DFT code, 2 runs (90 to 94 atoms): 54 to 57 s each on one H200.", "the RPA on PBEsol's orbitals, for the free adsorbate, in the DFT code (4 atoms): 13 s on one H100."]}